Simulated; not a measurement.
{"formula": "Cu3NbSe4", "space_group": "P-43m", "property": "relaxed structure and formation energy", "method": {"name": "r²SCAN", "program": "dft", "known_error": "On compounds other than oxides and halides in our tests, it missed measured formation enthalpies by 0.06 eV per atom and volumes by 1.6% on average. Its competing phases and elements may have used any of our builds. Put on one zero, their energies agreed within 0.13 meV per atom in nine of ten, but about one magnetic run in fifty ended in another state."}, "notes": ["A learned potential took the relaxation's first steps, and DFT finished it. No distortion of lower symmetry was looked for, except any that an order of spins or orbitals brings, so the crystal may be unstable against one.", "The hull is built from a list of measured and predicted phases of these elements, in the same method. Most of those were relaxed by a learned potential and then loosely by DFT, which in a few left the potential's cell as it was.", "In our tests the cohesive energies of 22 transition metals missed by 0.4 eV per atom on average, and a compound carries its elements' errors in proportion.", "The formation energy is relative to fcc Cu, bcc Nb and trigonal Se.", "Our list of phases has no other structure of this formula, so none was compared.", "r²SCAN puts Cu's and Ag's filled d levels too high, so such a compound's gap is typically 0.6 to 1.1 eV too narrow, and can close."], "structure": {"cell": {"a": 5.663}, "sites": [["Cu", "3c", 0, 0.5, 0.5], ["Nb", "1b", 0.5, 0.5, 0.5], ["Se", "4e", 0.2505, 0.2505, 0.2505]], "relaxed_in": "r²SCAN", "before_relaxation": {"source": "a calculated one from the Materials Project", "space_group": "P-43m", "cell": {"a": 5.665}, "sites": [["Cu", "3c", 0, 0.5, 0.5], ["Nb", "1b", 0.5, 0.5, 0.5], ["Se", "4e", 0.2499, 0.2499, 0.2499]]}}, "values": {"formation_energy_eV_per_atom": -0.609, "energy_above_hull_meV_per_atom": 0, "cohesive_energy_eV_per_atom": 4.14, "band_gap_eV": 1.54, "gap_is_direct": false, "least_direct_gap_eV": 1.98, "density_g_per_cm3": 5.48, "volume_Å3_per_atom": 22.7, "magnetic_order": "none", "dimensions_of_bonding": 3, "is_polar": false, "nearest_neighbours_Å": {"Cu–Se": 2.45, "Nb–Se": 2.45}, "neighbours": {"Cu": "4 Se at 2.45 Å and 2 Nb at 2.83 Å [CuSe₄ tetrahedron]", "Nb": "4 Se at 2.45 Å and 6 Cu at 2.83 Å [NbSe₄ tetrahedron]", "Se": "1 Nb at 2.45 Å and 3 Cu at 2.45 Å"}, "lowest_mixture_of_other_formulas": [{"formula": "CuNbSe3", "space_group": "Pnma", "share_of_atoms": 0.625, "formation_energy_eV_per_atom": -0.727, "structure_is_by_analogy": true}, {"formula": "Cu3Se2", "space_group": "P-42_1m", "share_of_atoms": 0.312, "formation_energy_eV_per_atom": -0.191, "structure_is_from": "the Materials Project"}, {"formula": "Cu", "share_of_atoms": 0.062}], "energy_above_that_mixture_meV_per_atom": -94}, "measured": ["The measured band gap is 2.14 eV, an indirect gap, at an unstated temperature, by optical absorption, taken here to be of the form with space group P-43m (Grima-Gallardo et al., Journal of Alloys and Compounds, 2016).", "The measured least direct gap is 2.45 eV, at an unstated temperature, by optical absorption (Grima-Gallardo et al., Journal of Alloys and Compounds, 2016).", "The measured optical gap is 2.17 eV, from a Tauc plot for direct transitions, at an unstated temperature, by diffuse reflectance, on a powder, taken here to be of the form with space group P-43m (Chen et al., Inorganic Chemistry Frontiers, 2017).", "A measured gap includes the effects of vibrations and of spin–orbit coupling, which usually narrow it, and an optical one is lower again by the exciton's binding. Where the gap is indirect, a value that isn't said to be direct or indirect may be the lowest direct gap.", "Measured: band gap 2.14 eV (powder, optical absorption).", "Measured: band gap 2.13 eV (optical).", "Measured: smallest direct gap 2.45 eV (powder, optical absorption)."], "notes_on_the_results": {"notes": ["Through its 4 Se, Cu shares edges with 2 Nb, and corners with 8 Cu (Cu–Se–Cu 110°). Through its 4 Se, Nb shares edges with 6 Cu.", "The relaxed crystal is itself among the listed phases, one from the Materials Project, and the Materials Project or the COD lists a sample in its space group.", "No moments survive from a start with parallel spins.", "The band gap is indirect, from R to X. The least direct gap lies at X."]}, "run_times": {"relaxation_and_ground_state": ["r²SCAN single point, 2 runs (8 atoms): 8 s (256 k-points) and 18 s (54 k-points, spin-polarised) on 4 vCPUs (Intel Xeon).", "r²SCAN relaxation (8 atoms, 54 k-points, 4 steps): 12 s on 4 vCPUs (Intel Xeon Platinum 8259CL).", "r²SCAN single point with band energies, 2 runs (8 atoms, 54 k-points): 7 s (bands at 12 k-points) and 8 s (bands at 28 k-points) on 4 vCPUs.", "Together these used 3.5 vCPU-minutes."]}}